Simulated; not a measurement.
{"step": "Mo(Cp)* → Mo(cyclo[CCHCHCHCH])* + H*", "abbreviations": {"Cp": "cyclopentadienyl, C5H5"}, "face": "tetragonal MoSi₂(110)", "about": "Part of a network of reactions for the thermal atomic layer deposition of MoSi2 on itself. The slab was cut from the crystal at rev-vdW-DF2's lattice (a = 3.215, c = 7.867 Å), and is 6.8 Å thick, with its lowest 50% of atoms held and Mo and Si outermost. In rev-vdW-DF2 its surface energy is 8% above that of the lowest face that was tried, (112), at chemical potentials midway between those of the film's equilibria with its two neighbouring solids. In rev-vdW-DF2's tests of this slab with Cl, CO and an adatom, a finer k-mesh than the energies' moved an energy of adsorption by up to 0.005 eV (0.2%), a wider cell (where the site was the same) by 0.007 eV (0.3%), and more held layers by 0.04 eV (2.1%), where the percentages are of those energies' mean size. The film is taken to be this form of the crystal, though it may grow in another, or be amorphous.", "method": "Plane-wave PAW DFT in our DFT code. rev-vdW-DF2 made the structures and vibrations, from starts that learned potentials proposed, and r²SCAN+rVV10, optB88-vdW and RPBE are single points on those structures. optB88-vdW is close kin to rev-vdW-DF2, so their agreement shows little, and RPBE has no dispersion, so it binds large fragments too weakly. A star marks what is adsorbed. Each fragment is alone in its cell on a clean face, where a film that grows is crowded and rough. Energies are electronic, with no zero-point energy unless they say so. The slab is Mo28Si56, with its lowest 42 atoms held, in a cell of 1.25 nm² by 25 Å, with a dipole correction. Its k-mesh is 2×2 shifted for structures and 3×3 for energies, which are extrapolated from a Gaussian smearing of 0.2 eV. Each energy had a search for lower electronic states. rev-vdW-DF2's also tested for a magnet, and the other methods have spin only where it found one. Wavenumbers are with the slab held still, so by the reduced mass the stretch of a bond to one of its atoms is too low, by up to about half where that atom is much the lighter. Reactants and products are each at their lowest found, and apart, from runs that aren't among those timed here. Atoms count as bonded within 1.22 times the sum of their covalent radii plus 0.1 Å, and hollows of different stacking aren't told apart.", "search": "The learned potential PET-MAD began 18 scans and 40 guesses with the bonds half made, and refined the lowest, which it also tried at 24 other places. Another learned potential climbed from 32 copies of the lowest tops. DFT tried 2 of the lowest paths, and a lower one may exist. Moves between sites and conformers are taken to be faster than the step. One calculator jumped between all these structures, which is the likely cause of any warning on its trajectory's energy.", "known_errors": ["Against 15 barriers of small molecules on Ru, Rh, Ir and NiAl, derived from measurements (three are those of functionals that match molecular beams, one of them RPBE), the mean absolute error was 0.41 eV (46% of the mean size) in rev-vdW-DF2, 0.50 (55%) in r²SCAN+rVV10, 0.35 (39%) in optB88-vdW and 0.16 (18%) in RPBE. On average rev-vdW-DF2 put the 7 from the gas 0.56 eV (77%) too low, the 5 splittings on the surface 0.29 eV (31%) too low and the 3 recombinations 0.28 eV (22%) too high. In rev-vdW-DF2, 29 differences between them of over 0.2 eV (0.87 on average) were 58% off, and 86% had the right sign. So rev-vdW-DF2 missed our pass mark (0.2 eV and 25%, with differences under 50% off and 85% right in sign). RPBE met it. Trends between faces are barely tested. No measured case had a halogen, a precursor or a large ligand, or was on Mo or a silicide.", "In all 26 whole reactions that were checked against tabulated enthalpies (of metal halides, carbonyls and RuO₄), all four methods put the way from the gaseous precursor to the film too far uphill, by a mean 1.6 to 1.9 eV a molecule (47% to 57% of the mean size). Their spread doesn't show this error, and how it's shared among the steps is unknown.", "A random 162 steps were searched again on PET-MAD alone, about three times as hard and from another seed. In rev-vdW-DF2 its top was over 0.1 eV lower (about 14% of a typical barrier) in 24, and that much higher in 11. Only 10 of the lower ones were converged saddles that lead to the products, and those were at most 0.5 eV lower.", "As a test of the program alone, VASP made r²SCAN+rVV10 single points on the same structures for 1099 steps of smaller fragments without spin. Its barriers differed from our DFT code's by a mean 0.004 eV (0.6% of their mean size), and by at most 0.03."], "outcome": "The top is a saddle that was converged on DFT's forces, with a negative curvature along its mode. DFT relaxations from its two sides gave the structures before and after it. Those could stop at 0.05 eV/Å, so either may be a shelf and no true minimum.", "top_above_the_reactants_eV": {"rev-vdW-DF2": 0.77, "r²SCAN+rVV10": 0.84, "optB88-vdW": 0.9, "RPBE": 1.07, "range": "0.30 eV, 34% of their mean size (0.13 eV without RPBE)"}, "reaction_energy_eV": {"rev-vdW-DF2": 0.33, "r²SCAN+rVV10": 0.4, "optB88-vdW": 0.39, "RPBE": 0.61, "range": "0.28 eV, 65% of their mean size (0.07 eV without RPBE)", "signs": "agree"}, "rates": {"about": "By transition-state theory, at kT/h over the highest in free energy of the top and the two sides, with no tunnelling, diffusion or count of equivalent paths. Where two fragments meet, a constant is per site, and is to be multiplied by both coverages. The adsorbate's atoms vibrate harmonically on a rigid slab, with imaginary modes and those under 50 cm⁻¹ raised to that, which understates the entropy of what is loosely bound.", "°C": [200, 300, 400], "forward": {"rev-vdW-DF2_zero_point_change_to_the_top_eV": -0.16, "rev-vdW-DF2_prefactor_over_the_top_at_300_°C_per_s": "5.8e+11", "log10_rate_constant_per_s": {"rev-vdW-DF2": [5.2, 6.4, 7.2], "r²SCAN+rVV10": [4.5, 5.8, 6.7], "optB88-vdW": [3.8, 5.2, 6.2], "RPBE": [2.1, 3.8, 5.0], "range": [3.1, 2.6, 2.2], "range_without_RPBE": [1.4, 1.2, 1.0]}}, "backward": {"rev-vdW-DF2_zero_point_change_to_the_top_eV": 0.0, "rev-vdW-DF2_prefactor_over_the_top_at_300_°C_per_s": "3.4e+12", "log10_rate_constant_per_s": {"rev-vdW-DF2": [7.8, 8.6, 9.2], "r²SCAN+rVV10": [7.9, 8.7, 9.3], "optB88-vdW": [7.0, 8.0, 8.7], "RPBE": [7.7, 8.5, 9.1], "range": [0.9, 0.7, 0.6], "range_without_RPBE": [0.9, 0.7, 0.6]}}}, "in_rev-vdW-DF2": {"apart": {"Mo(Cp)*": "Mo to 1 Mo and 3 Si", "Mo(cyclo[CCHCHCHCH])*": "Mo to 2 Mo and 2 Si; C to 1 Mo", "H*": "H to 1 Mo"}, "along_the_path": {"before": {"eV_against_the_top_on_the_structures_mesh": -0.7, "parting_C8–H9_Å": 1.12, "bonded": "Mo to 2 Mo and 2 Si; C to 1 Mo"}, "top": {"eV_against_the_top_on_the_structures_mesh": 0.0, "parting_C8–H9_Å": 1.69, "bonded": "Mo to 2 Mo and 2 Si; C to 1 Mo; H to 1 Mo"}, "after": {"eV_against_the_top_on_the_structures_mesh": -0.12, "parting_C8–H9_Å": 2.18, "bonded": "Mo to 2 Mo and 2 Si; C to 1 Mo; H to 1 Mo and 1 Si"}}, "at_the_top": {"bonds_to_the_slab_Å": {"Mo1–Si(s)": [2.36, 2.4], "Mo1–Mo(s)": [2.69, 3.09], "C8–Mo(s)": [2.21], "H9–Mo(s)": [1.79]}, "own_bonds_Å": {"Mo1–C2": 2.39, "Mo1–C4": 2.41, "C2–C4": 1.42, "Mo1–C6": 2.31, "C4–C6": 1.42, "Mo1–C8": 2.19, "C6–C8": 1.46, "Mo1–C10": 2.28, "C2–C10": 1.43, "C8–C10": 1.45}, "bader_charge_e": -0.34, "bader_charges_e": {"Mo1": 0.49, "C2": -0.13, "C4": -0.12, "C6": -0.13, "C8": -0.36, "C10": -0.14}, "work_function_eV": {"clean": 4.45, "with_it": 4.06}, "d_band_centre_of_the_bonded_atoms_when_clean_eV": -0.11, "largest_move_of_a_slab_atom_Å": 0.26, "wavenumbers_cm-1": "853i 91 107 157 195 202 238 312 358 407 545 572 636 775 779 803 819 825 873 994 1017 1043 1094 1155 1266 1315 1375 1396 1643 3108 3119 3130 3137", "structure_Å": "Mo1 0.00 0.00 1.80; C2 -0.44 -0.97 3.93; H3 0.33 -1.37 4.58; C4 -0.95 0.36 3.98; H5 -0.62 1.14 4.66; C6 -1.93 0.50 2.95; H7 -2.51 1.40 2.75; C8 -2.02 -0.75 2.22; H9 -3.21 -1.62 1.40; C10 -1.11 -1.67 2.88; H11 -0.97 -2.72 2.63; Si(s) -0.80 1.49 0.10; Si(s) 0.14 -1.47 -0.05; Mo(s) 1.79 0.76 -0.07; Mo(s) -2.42 -0.77 0.04"}}, "run_times": ["a search for a fragment's poses with the learned potential PET-MAD (95 atoms): 1,196 s on 16 vCPUs (Intel Xeon).", "a search for a step's saddles with the learned potential PET-MAD (95 atoms): 454 s on 16 vCPUs (AMD EPYC).", "rev-vdW-DF2 search for a saddle and its ends in our DFT code, with the learned potential PET-MAD choosing the steps (95 atoms): 1,526 s on 16 vCPUs (Intel Xeon).", "rev-vdW-DF2 relaxation of a slab in our DFT code (84 atoms): 23 s on 16 vCPUs (AMD EPYC).", "rev-vdW-DF2 single point on a slab in our DFT code, with a search for lower electronic states, 3 runs (84 to 95 atoms): 23 to 313 s each on 16 vCPUs (AMD EPYC).", "r²SCAN+rVV10 single point on a slab in our DFT code, with a search for lower electronic states, 2 runs (84 to 95 atoms): 89 to 130 s each on 16 vCPUs (AMD EPYC).", "optB88-vdW single point on a slab in our DFT code, with a search for lower electronic states, 2 runs (84 to 95 atoms): 34 to 40 s each on 16 vCPUs (AMD EPYC).", "RPBE single point on a slab in our DFT code, with a search for lower electronic states, 2 runs (84 to 95 atoms): 37 to 96 s each on 16 vCPUs (AMD EPYC, Intel Xeon).", "searches for saddles and their ends with a learned potential, and not DFT (95 atoms): 9 s on one shared H100.", "rev-vdW-DF2 force constants of an adsorbate by finite differences in our DFT code, 2 runs (95 atoms): 827 to 847 s each on 16 vCPUs (Intel Xeon)."]}